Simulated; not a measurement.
{"formula": "BaBe2(BO3)2", "space_group": "Fddd", "property": "elastic stiffness", "method": {"name": "r²SCAN, from the stresses under strains of about 1% with the atoms relaxed, at 0 K", "program": "dft", "known_error": "In our tests of r²SCAN on semiconductors and insulators without moments, the bulk modulus was typically 6% from the measured one (167 crystals), and the shear modulus 4%, mostly too high (57)."}, "notes": ["The constants are the independent ones, in Voigt's notation, with x along a and y in the plane of a and b.", "The first three moduli are a polycrystal's, as Hill's means of Reuss's and Voigt's bounds, and they give the sound speeds and the Debye temperature. The hydrostatic bulk modulus is a single crystal's, in the limit of zero pressure. The minimum conductivity is Cahill's estimate of what vibrations alone would carry in the same solid fully disordered, at high temperature, and isn't the crystal's.", "An elastically stable crystal can still have unstable vibrations.", "The remaining notes are on the crystal's structure and ground state.", "The gap in r²SCAN is typically 20 to 30% too narrow, by our tests."], "caution": "Some of these results are doubtful; see the notes after them.", "values": {"bulk_modulus_GPa": 94.7, "shear_modulus_GPa": 39.8, "young_modulus_GPa": 105, "poisson_ratio": 0.32, "elastically_stable": true, "elastic_constants_GPa": {"C11": 101, "C12": 36.9, "C13": 90.0, "C22": 198, "C23": 55.2, "C33": 300, "C44": 24.3, "C55": 54.3, "C66": 18.5}, "density_g_per_cm3": 3.78, "hydrostatic_bulk_modulus_GPa": 82.4, "bulk_modulus_bounds_GPa": [82.4, 107], "shear_modulus_bounds_GPa": [32.5, 47.1], "universal_anisotropy_index": 2.6, "bulk_over_shear_modulus": 2.38, "young_moduli_along_x_y_z_GPa": [71.3, 182, 217], "linear_compressibilities_along_x_y_z_per_TPa": [8.58, 3.42, 0.13], "longitudinal_sound_speed_km_per_s": 6.25, "transverse_sound_speed_km_per_s": 3.25, "mean_sound_speed_km_per_s": 3.63, "debye_temperature_K": 488, "minimum_lattice_thermal_conductivity_W_per_m_K": 1.4}, "structure": {"origin_choice": 2, "cell": {"a": 6.289, "b": 11.735, "c": 12.999}, "sites": [["Ba", "8a", 0.125, 0.125, 0.125], ["Be", "16g", 0.125, 0.125, 0.5326], ["B", "16f", 0.125, 0.4102, 0.125], ["O", "16f", 0.125, 0.5273, 0.125], ["O", "32h", 0.0819, 0.3521, 0.0361]], "relaxed_in": "r²SCAN", "starting_structure": "a measured one from the Crystallography Open Database"}, "ground_state": {"method": "r²SCAN", "program": "dft", "energy_above_hull_meV_per_atom": 0, "magnetic_order": "none"}, "notes_on_the_results": {"notes": ["The crystal is so anisotropic that its polycrystal's shear modulus, and what follows from that, is only a rough guide."]}, "run_times": {"this_property": ["r²SCAN relaxation in a fixed cell for the elastic constants, 7 runs (22 atoms, 96 k-points): from 10 s (3 steps) to 21 s (6 steps) on 16 vCPUs (AMD EPYC), summing to 1.9 min."]}}